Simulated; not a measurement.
{"formula": "BaSrTeS", "space_group": "R3m", "property": "infrared spectrum", "method": {"name": "r²SCAN+rVV10, from the harmonic vibrations at Γ and the Born charges, with the response to a field in r²SCAN", "program": "dft", "known_error": "In our tests of r²SCAN on 200 measured infrared and Raman lines of 41 crystals, half of the frequencies were within 1.6% and nine in ten within 7%, soft ones worst, but no intensity was compared with a measurement."}, "notes": ["By symmetry, the optical modes are 3A1 + 3E, seen in both Raman and infrared spectra.", "Only a few kinds of bond are examined in naming a mode's motion, so it may also stretch others.", "The lines are at their harmonic, transverse frequencies. Stability away from Γ wasn't calculated. Intensities are areas, averaged over directions and for a mole of the formula as it's written. A relative one has the largest as 100. Brackets give the direction of the field that is absorbed. Only the main shares of the kinetic energy are given.", "The values leave out spin–orbit coupling.", "The remaining notes are on the crystal's structure and ground state.", "The gap in r²SCAN+rVV10 is typically 20 to 30% too narrow, by our tests.", "With spin–orbit coupling a gap in r²SCAN+rVV10 is usually too narrow, so it needn't be nearer the real one than the gap without."], "values": {"infrared_active_lines": 6, "strongest_line_cm-1": 159, "its_intensity_km_per_mol": 579, "total_intensity_km_per_mol": 1085, "highest_polar_longitudinal_frequency_cm-1": 237, "lines": [{"frequency_cm-1": 83, "symmetry": "E (⊥ c)", "relative_intensity": 3, "raman_active": true, "kinetic_energy": "Ba 59%, Sr 28%"}, {"frequency_cm-1": 107, "symmetry": "E (⊥ c)", "relative_intensity": 20, "raman_active": true, "kinetic_energy": "Te 54%, Sr 42%"}, {"frequency_cm-1": 117, "symmetry": "A1 (∥ c)", "relative_intensity": 25, "raman_active": true, "kinetic_energy": "Te 57%, Ba 39%"}, {"frequency_cm-1": 147, "symmetry": "A1 (∥ c)", "relative_intensity": 2, "raman_active": true, "kinetic_energy": "Sr 70%, Ba 25%"}, {"frequency_cm-1": 159, "symmetry": "E (⊥ c)", "relative_intensity": 100, "raman_active": true, "kinetic_energy": "S 88%", "motion": "stretches Sr–S and Ba–S"}, {"frequency_cm-1": 185, "symmetry": "A1 (∥ c)", "relative_intensity": 37, "raman_active": true, "kinetic_energy": "S 90%", "motion": "stretches Ba–S and Sr–S"}]}, "structure": {"cell": {"a": 4.596, "c": 22.72}, "sites": [["Ba", "3a", 0, 0, 0], ["Sr", "3a", 0, 0, 0.4846], ["Te", "3a", 0, 0, 0.2372], ["S", "3a", 0, 0, 0.7459]], "relaxed_in": "r²SCAN+rVV10", "starting_structure": "a calculated one from the Alexandria database"}, "ground_state": {"method": "r²SCAN+rVV10", "program": "dft", "energy_above_hull_meV_per_atom": 75, "magnetic_order": "none"}, "notes_on_the_results": {"notes": ["The Born charges, as means over directions and each element's atoms, are 2.56 for Ba, 2.39 for Sr, −2.32 for Te and −2.63 for S."]}, "run_times": {"this_property": ["r²SCAN+rVV10 finite-difference Γ-point phonons with their ground state (4 atoms, 108 k-points): 15 s on 16 vCPUs (Intel Xeon).", "r²SCAN DFPT permittivity and Born charges with their ground state (4 atoms, 108 k-points, further k-points of its own for the field's response): 42 s on 4 vCPUs (Intel Xeon).", "Together these used 6.8 vCPU-minutes."]}}